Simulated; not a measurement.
{"formula": "Mn4Nb2O9", "space_group": "P-3c1", "property": "relaxed structure and ground state", "method": {"name": "B3LYP", "program": "dft", "in_general": "The crystal is relaxed with density functional theory in a plane-wave PAW code, using B3LYP, a hybrid functional that was fitted to molecules, with a fifth of exact exchange, with spin. DFT starts from a learned potential's guess (PET-MAD or PET-OMat) where that lies near the starting structure, and from the starting structure too where the guess goes far. A few collinear magnetic orders are tried wherever a moment survives, and the relaxation keeps the starting symmetry unless such an order lowers it. All this is at 0 K, for perfectly ordered crystals, without zero-point energy, spin–orbit coupling, a Hubbard U or long-range dispersion forces. Here r²SCAN relaxes each crystal first and searches its magnetic orders. B3LYP then relaxes it again on a coarser k-mesh, and its energy is corrected to the usual mesh by the change that r²SCAN shows between the two. In HSE06, where we tested it, that leaves an error of about 2 meV per atom in an insulator, and up to 20 in a metal. Where both functionals give a crystal no moments and a gap of over 0.15 eV, and r²SCAN shows that the coarser mesh displaces its structure, that is corrected in the same way."}, "values": {"volume_Å3_per_atom": 11.95, "density_g_per_cm3": 5.09, "formation_energy_eV_per_atom": -2.527, "band_gap_eV": 3.85, "least_direct_gap_eV": 3.85, "magnetic_order": "antiferromagnetic", "net_spin_moment_μB_per_formula_unit": 0.0, "largest_atomic_spin_moment_μB": 4.21}, "structure": {"cell": {"a": 5.345, "c": 14.485}, "sites": [["Mn", "4d", "1/3", "2/3", 0.0177], ["Mn", "4d", "1/3", "2/3", 0.3006], ["Nb", "4c", 0, 0, 0.1425], ["O", "6f", 0.2783, 0, 0.25], ["O", "12g", 0.0245, 0.332, 0.914]], "relaxed_in": "B3LYP", "starting_structure": "a measured one from the Crystallography Open Database", "before_relaxation": {"space_group": "P-3c1", "cell": {"a": 5.329, "c": 14.315}, "sites": [["Mn", "4d", "1/3", "2/3", 0.019], ["Mn", "4d", "1/3", "2/3", 0.3034], ["Nb", "4c", 0, 0, 0.1426], ["O", "6f", 0.276, 0, 0.25], ["O", "12g", 0.028, 0.336, 0.914]]}}, "measured": ["Measured at an unlisted temperature: a = 5.329 Å and c = 14.315 Å (Rohweder and Müller-Buschbaum, Journal of the Less Common Metals, 1988; COD 2002395). The relaxed volume is 1.8% larger. In the measured cell, the relaxed fractional coordinates put every atom within 0.04 Å of its measured place."], "notes_on_the_results": {"notes": ["Relaxed Mn₄Nb₂O₉: space group P-3c1, 30 atoms in the primitive cell, 11.95 Å³ per atom, 5.09 g/cm³", "Neighbours: Mn1 has 6 O (3 at 2.16 and 3 at 2.29 Å) [MnO₆ octahedron, angles 82 to 101°]. Mn2 has 6 O (3 at 2.08 and 3 at 2.38 Å) [MnO₆ octahedron, uneven bonds, angles 78 to 108°]. Nb has 6 O (3 at 1.90 and 3 at 2.15 Å) [NbO₆ octahedron, uneven bonds, angles 73 to 103°]. O1 has 2 Mn at 2.08 Å and 2 Nb at 2.15 Å. O2 has 1 Nb at 1.90 Å and 3 Mn (1 at 2.16, 1 at 2.29 and 1 at 2.38 Å). The shortest Nb–Nb distance is 3.12 Å, Mn–Mn 3.13 Å and Mn–Nb 3.19 Å.", "Formation energy: −2.527 eV per atom, from antiferromagnetic δ-Mn (space group Im-3m, not its usual form), bcc Nb (space group Im-3m) and O₂ molecules.", "Magnetism: antiferromagnetic, with no net moment. Spins are opposed in all of the Mn1–Mn1 pairs at 3.13 Å and in none of the Mn1–Mn2 pairs at 3.14 Å. The spins form alternating (100) layers, 1.5 to 3.1 Å apart. The moments within atomic spheres, whose radii are about 0.4 of each atom's shortest bond and so grow with it, are Mn1 ±4.21, Mn2 ±4.11 μB. r²SCAN searched the magnetic orders from 52 collinear starts, and its best with opposed spins was then relaxed in B3LYP, as were parallel spins. In B3LYP it lies 55 meV per Mn below them. In r²SCAN itself, the best order with opposed spins lies 70 meV per Mn below parallel spins.", "r²SCAN had relaxed the crystal to 11.53 Å³ per atom.", "Band gap (B3LYP): 3.85 eV, direct, at Γ. On this structure r²SCAN's gap is 2.21 eV, and direct."]}, "run_times": {"this_calculation": ["The learned potential PET-OMat, first guess at the structure, which DFT may not use (30 atoms): 15 s on 4 vCPUs (Intel Xeon).", "r²SCAN single point, 13 runs (30 atoms, 36 k-points, spin-polarised): from 13 s to 35 s (both of those: light settings) on 4 vCPUs, summing to 4.9 min.", "r²SCAN single point, 46 runs (spin-polarised): from 4 s (30 atoms, 36 k-points, light settings) to 47 s (30 atoms, 144 k-points) on 16 vCPUs, summing to 7.9 min.", "r²SCAN relaxation, 2 runs (30 atoms, 36 k-points, spin-polarised): 10 s (7 steps) and 14 s (6 steps) on 16 vCPUs (AMD EPYC).", "B3LYP single point, 2 runs (30 atoms, 36 k-points, spin-polarised): 2.0 min each on 32 vCPUs (Intel Xeon).", "B3LYP single point (30 atoms, 36 k-points, spin-polarised): 75 s on 16 vCPUs (AMD EPYC).", "PBEsol+U single point, 2 runs (30 atoms, 9 k-points, spin-polarised): 6 to 8 s each on 4 vCPUs (AMD EPYC).", "B3LYP single point, 2 runs (30 atoms, 36 k-points, spin-polarised): 3.0 to 6.2 min each on 32 vCPUs (Intel Xeon).", "B3LYP relaxation, 2 runs (30 atoms, 36 k-points, spin-polarised, 7 steps): 4.1 to 12 min each on 32 vCPUs (Intel Xeon).", "r²SCAN single point with band energies, 2 runs (30 atoms, 144 k-points, spin-polarised): 17 s (bands at 4 k-points) and 33 s (bands at 48 k-points) on 16 vCPUs (AMD EPYC).", "Together these used 19 vCPU-hours."]}}